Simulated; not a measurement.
{"subject": "A step of wet etching: the Ta–O bond of TaO(OH)₂–OTaO(OH)₂, attacked in water by H₃PO₄, with 1 further water molecule", "context": "The cluster is a free molecule that stands for one site of Ta₂O₅, with no lattice to hold it. A metal starts with at most four neighbours here, fewer than it has in many solids, and so may react far more easily than its film. Its levels include its uptake of water, which is taken to be fast, so they aren't like for like with a nonmetal's. It can take up only the case's own few waters, which it shares with any second metal, so it may still have too few. The etchant is met in hot phosphoric acid. Clusters and etchants are crossed systematically, so this needn't be a workable etch, and one step's rate isn't a film's etch rate.", "cluster_smiles": "[O]=[Ta]([OH])([OH])[O:2][Ta:1](=[O])([OH])[OH]", "etchant_smiles": "[OH:3]P(O)(O)=O", "numbered_atoms": "1 is the centre, 2 leaves it, and 3 or an atom like it attacks. Protons on N, O, S and halogens are free to move, so the names are of the starting forms.", "total_charge": 0, "method": {"search": "A learned potential (OrbMol-v2), with a correction for the solvent that we fitted to DFT, searched at random for the complexes, intermediates and saddles, with protons passing directly or by way of the other molecules. It kept only paths on which the named etchant breaks the named bond, though a water may bind the centre too, and which leave the cluster's other bonds whole. So an attack by another of the molecules, on another bond or on a capping group may be faster. It also left out structures with a further bridge to a metal, which can be much lower. Most of that search ran on a quicker network that we taught to copy the potential, which then refined the lowest. A second search tried more of the waters on each metal, and other ways of sharing them and their protons, at the minima and saddles of the likelier paths, and a third did so again at those that then seemed to decide the barrier. DFT converged those that seemed clearly lower, and ωB97M-V chose among them. B3LYP-D4 binds each of a metal's ligands about 10 kJ/mol more weakly than ωB97M-V. That, and its liking for H₃O⁺, were then allowed for in choosing those forms, the paths and the side wells. All structures are closed shells, so no path by way of radicals, or of the solid's own electrons and holes, was searched.", "structures_and_vibrations": "B3LYP-D4 in PySCF, in a C-PCM continuum of water with SMD's radii (but at least 2 Å for metals), then converged the lowest candidates, followed each saddle downhill to both its ends by relaxations in short steps, and gave the vibrations, by differences of its forces. Its basis is def2-SVP on H to F, and def2-TZVP on heavier atoms without the main groups' f functions, with diffuse functions on N, chalcogens and halogens. Every structure, vibration and energy here is from DFT or beyond. ", "energies": "Final energies are single points by PySCF, in the def2-TZVPD basis with density fitting, in SMD's continuum of water at 25 °C, with SMD18's radii for Br and I and at least 2 Å for each metal. Elements past Kr have def2's scalar-relativistic core potentials, and there is no other relativity, no spin–orbit coupling and no counterpoise correction. The second continuum is C-PCM, with 1.2 times the van der Waals radii (1.32 Å for H, and at least 2.4 Å for metals) and no surface tensions. The values in a vacuum are on the same structures. There most ions with two or more negative charges don't bind their last electrons, which only the basis holds in. CCSD(T) is a composite estimate of its basis limit in a vacuum, with ωB97M-V's solvation energy added: Hartree–Fock in quadruple zeta, MP2's correlation extrapolated from triple and quadruple zeta (both by PySCF), and Psi4's DLPNO-CCSD(T) less its local MP2 in triple zeta, with its normal cut-offs, but for a tight one on pairs and looser ones on triples. The bases are jun-cc-pV(n+d)Z for H, B to F and Al to Cl, cc-pwCVnZ for the d block, and aug-cc-pwCVnZ less its highest diffuse shell for the heavier p block, with core potentials from Cu on. The d block's outer cores and the heavier p block's d shells are correlated, and other cores are frozen. On 14 small reactions of ours, the local approximation was 0.014 eV (0.6% of their mean size) from canonical CCSD(T) on average, and at most 0.04 eV (3%), and bound every complex a little too weakly.", "charges_and_bond_orders": "Charges, Wiberg's bond orders (both in intrinsic atomic orbitals) and frontier levels are ωB97M-V's in SMD. Atoms are numbered by their lines in that point's own structure, and angles are in degrees.", "free_energies": "A free energy adds to each method's energy the zero-point and thermal terms of a rigid rotor and harmonic oscillator, with Grimme's free-rotor entropy for soft modes, at 1 mol/L. Each state is the lowest arrangement that was found for it, with no symmetry number or entropy of conformers, so values are for one bond. Changes of conformer and of hydrogen bonds, the moves of protons away from an intermediate's centre or within the reactants' and products' complexes, and a metal's uptake of water are all taken to be fast.", "barriers_and_rates": "The barrier is the largest rise in free energy along the path, from the separate reactants, their complex, or any intermediate that is reached before that rise's top. B3LYP-D4, with estimated thermal terms, judges which minima off the path are so reached. But where such a minimum seemed deep enough to raise the barrier, and its way in lay within about 30 kJ/mol of that top, ωB97M-V at 25 °C settles it for all methods. Every method's barrier is along the path that is lowest by ωB97M-V, which needn't be its own lowest. Rates are Eyring's, with no tunnelling or recrossing. The continuum is that of pure water at 25 °C at every temperature, which is a rough stand-in for a hot or concentrated bath, and its own entropy is counted in the energy. Bringing molecules together costs a gas's entropy here, so a barrier from the separate reactants probably grows too fast with temperature, by roughly 15 kJ/mol in 100 K, and these rates give no reliable activation energy."}, "known_errors": "These calculations missed their check against measurements, in every method. On 31 measured rates of molecules in water, ωB97M-V's barriers are 13 kJ/mol (17%) off on average, which is over a hundredfold in rate. It orders 49 of 53 clearly different pairs of molecules' rates rightly, but its differences are about as far off as the measured ones are large. Against 19 etch rates of Si, Ge and their compounds, each taken as one site's barrier, it's 27 kJ/mol (30%) off, and orders only 16 of 21 clear pairs rightly, so it doesn't predict selectivities. Its 22 activation energies are 30 kJ/mol (51%) too low on average. No molecule tested an oxidation, fluoride's attack on Si, or any bond of Si or Ge but Si–O, and nothing tested HfO₂, ZrO₂, a low-k film or any III–V compound but AlN. For metals, ωB97M-V's barriers are 15 kJ/mol (29%) too low on average for eight exchanges on dissolved Al and Ga. Against nine etch rates of metals' oxides they are 44 (54%) too low, and order only 8 of 14 clear pairs rightly. In our own tests, three new searches in place of the one, with an earlier and less thorough way of following them up, moved 102 barriers by 4 kJ/mol (6%) on average, 13 of them by over 10, and by at most 26. Converging and vibrating the structures again in a triple-zeta basis on every atom moved 21 smaller cases' barriers by 1.2 kJ/mol (1.4%) on average, and by at most 4. The forces leave out the grid's response. Adding it, on a finer grid, moved 34 structures' free energies by 0.3 kJ/mol on average (0.4% of a typical barrier), and by at most 3.", "separate_reactants": {"about": "The zero of every level is the cluster alone at 1 mol/L, and the etchant together with its waters at 1 mol/L, each in the continuum. Its metal has taken up no more water there, so the other levels include any that it then binds.", "cluster": {"centre": "Ta6", "centre's_charge": 2.02, "centre's_neighbours": [{"atoms": "Ta6–O5", "group": "O(Ta), which leaves", "length_ang": 1.925, "bond_order": 0.86, "charge": -0.82, "hydrogen_bonds_accepted": 0}, {"atoms": "Ta6–O7", "group": "O", "length_ang": 1.758, "bond_order": 1.72, "charge": -0.82, "hydrogen_bonds_accepted": 0, "angle_from_the_leaving_atom": 108}, {"atoms": "Ta6–O8", "group": "OH", "length_ang": 1.923, "bond_order": 0.92, "charge": -0.82, "hydrogen_bonds_accepted": 0, "angle_from_the_leaving_atom": 110}, {"atoms": "Ta6–O9", "group": "OH", "length_ang": 1.923, "bond_order": 0.91, "charge": -0.82, "hydrogen_bonds_accepted": 0, "angle_from_the_leaving_atom": 110}], "highest_filled_eV": -11.182, "lowest_empty_eV": 0.544}, "etchant_with_its_waters": {"molecules": "H₃PO₄ + H₂O", "highest_filled_eV": -11.222}}, "mechanism": "binding first: the metal takes a new group, beside its waters or in place of one, and the bond breaks afterwards", "lowest_path_found": [{"point": "the reactants' complex", "molecules": "Ta₂H₆O₈ + H₃PO₄", "free_energy_at_25_C_kJ_per_mol": {"ωB97M-V": -31.7, "PBE0-D3(BJ)": -36.6, "r²SCAN-D4": -41.1, "LC-ωPBE-D3(BJ)": -34.8, "ωB97M-V in C-PCM": -44.7}, "energy_without_thermal_terms_by_ωB97M-V_kJ_per_mol": -99.7, "centre": "Ta6", "centre's_charge": 2.04, "centre's_neighbours": [{"atoms": "Ta6–O5", "group": "O(Ta), which leaves", "length_ang": 1.908, "bond_order": 0.92, "charge": -0.83, "hydrogen_bonds_accepted": 0}, {"atoms": "Ta6–O7", "group": "O", "length_ang": 1.784, "bond_order": 1.53, "charge": -0.81, "hydrogen_bonds_accepted": 1, "angle_from_the_leaving_atom": 107}, {"atoms": "Ta6–O8", "group": "OH", "length_ang": 1.919, "bond_order": 0.95, "charge": -0.8, "hydrogen_bonds_accepted": 0, "angle_from_the_leaving_atom": 113}, {"atoms": "Ta6–O9", "group": "OH", "length_ang": 1.911, "bond_order": 0.95, "charge": -0.82, "hydrogen_bonds_accepted": 0, "angle_from_the_leaving_atom": 108}]}, {"point": "saddle 1", "what": "Between the two ends of its descents, Ta6–O14 forms.", "unstable_mode_per_cm": "188i", "that_mode_mostly_changes": ["Ta6–O14"], "free_energy_at_25_C_kJ_per_mol": {"ωB97M-V": -41.0, "PBE0-D3(BJ)": -39.2, "r²SCAN-D4": -47.7, "LC-ωPBE-D3(BJ)": -42.9, "ωB97M-V in C-PCM": -67.8}, "energy_without_thermal_terms_by_ωB97M-V_kJ_per_mol": -106.4, "note": "By ωB97M-V, with the thermal terms, it lies under a neighbouring minimum, and so is no barrier from that side.", "centre": "Ta6", "centre's_charge": 2.0, "centre's_neighbours": [{"atoms": "Ta6–O5", "group": "O(Ta), which leaves", "length_ang": 1.917, "bond_order": 0.89, "charge": -0.83, "hydrogen_bonds_accepted": 0}, {"atoms": "Ta6–O7", "group": "O", "length_ang": 1.788, "bond_order": 1.52, "charge": -0.81, "hydrogen_bonds_accepted": 1, "angle_from_the_leaving_atom": 112}, {"atoms": "Ta6–O8", "group": "OH", "length_ang": 1.912, "bond_order": 0.97, "charge": -0.78, "hydrogen_bonds_accepted": 0, "angle_from_the_leaving_atom": 102}, {"atoms": "Ta6–O9", "group": "OH", "length_ang": 1.93, "bond_order": 0.89, "charge": -0.83, "hydrogen_bonds_accepted": 0, "angle_from_the_leaving_atom": 118}, {"atoms": "Ta6–O14", "group": "O(P)", "length_ang": 2.686, "bond_order": 0.14, "charge": -1.0, "hydrogen_bonds_accepted": 1, "angle_from_the_leaving_atom": 78}]}, {"point": "intermediate 1", "what": "an intermediate with the bond whole, and a new group other than water on the metal", "molecules": "Ta₂H₉PO₁₂", "free_energy_at_25_C_kJ_per_mol": {"ωB97M-V": -80.6, "PBE0-D3(BJ)": -72.4, "r²SCAN-D4": -82.4, "LC-ωPBE-D3(BJ)": -84.1, "ωB97M-V in C-PCM": -101.5}, "energy_without_thermal_terms_by_ωB97M-V_kJ_per_mol": -151.1, "centre": "Ta6", "centre's_charge": 2.0, "centre's_neighbours": [{"atoms": "Ta6–O5", "group": "O(Ta), which leaves", "length_ang": 1.997, "bond_order": 0.7, "charge": -0.82, "hydrogen_bonds_accepted": 0}, {"atoms": "Ta6–O7", "group": "OH", "length_ang": 1.918, "bond_order": 0.95, "charge": -0.78, "hydrogen_bonds_accepted": 0, "angle_from_the_leaving_atom": 95}, {"atoms": "Ta6–O8", "group": "OH₂", "length_ang": 2.263, "bond_order": 0.32, "charge": -0.71, "hydrogen_bonds_accepted": 0, "angle_from_the_leaving_atom": 84}, {"atoms": "Ta6–O9", "group": "OH", "length_ang": 1.943, "bond_order": 0.89, "charge": -0.81, "hydrogen_bonds_accepted": 0, "angle_from_the_leaving_atom": 166}, {"atoms": "Ta6–O14", "group": "O(P)", "length_ang": 2.064, "bond_order": 0.55, "charge": -0.95, "hydrogen_bonds_accepted": 0, "angle_from_the_leaving_atom": 84}, {"atoms": "Ta6–O15", "group": "OH", "length_ang": 1.915, "bond_order": 0.97, "charge": -0.77, "hydrogen_bonds_accepted": 0, "angle_from_the_leaving_atom": 93}]}, {"point": "saddle 2", "what": "Between the two ends of its descents, Ta6–O14 forms and H16 moves from O12 to O3.", "unstable_mode_per_cm": "792i", "that_mode_mostly_changes": ["O3–H16", "O12–H16"], "free_energy_at_25_C_kJ_per_mol": {"ωB97M-V": -73.4, "PBE0-D3(BJ)": -63.9, "r²SCAN-D4": -77.5, "LC-ωPBE-D3(BJ)": -75.8, "ωB97M-V in C-PCM": -96.0}, "energy_without_thermal_terms_by_ωB97M-V_kJ_per_mol": -137.8, "centre": "Ta6", "centre's_charge": 1.91, "centre's_neighbours": [{"atoms": "Ta6–O5", "group": "O(Ta), which leaves", "length_ang": 1.943, "bond_order": 0.82, "charge": -0.79, "hydrogen_bonds_accepted": 0}, {"atoms": "Ta6–O7", "group": "O", "length_ang": 1.756, "bond_order": 1.76, "charge": -0.76, "hydrogen_bonds_accepted": 0, "angle_from_the_leaving_atom": 101}, {"atoms": "Ta6–O8", "group": "OH", "length_ang": 1.94, "bond_order": 0.87, "charge": -0.83, "hydrogen_bonds_accepted": 0, "angle_from_the_leaving_atom": 99}, {"atoms": "Ta6–O9", "group": "OH₂", "length_ang": 2.257, "bond_order": 0.3, "charge": -0.7, "hydrogen_bonds_accepted": 0, "angle_from_the_leaving_atom": 164}, {"atoms": "Ta6–O10", "group": "O(P)", "length_ang": 2.086, "bond_order": 0.54, "charge": -0.96, "hydrogen_bonds_accepted": 0, "angle_from_the_leaving_atom": 94}, {"atoms": "Ta6–O14", "group": "O(P)", "length_ang": 2.55, "bond_order": 0.16, "charge": -1.03, "hydrogen_bonds_accepted": 1, "angle_from_the_leaving_atom": 85}], "other_changing_bonds": [{"atoms": "O3–H16", "length_ang": 1.247, "bond_order": 0.38}, {"atoms": "O12–H16", "length_ang": 1.173, "bond_order": 0.45}]}, {"point": "intermediate 2", "what": "an intermediate with the bond whole, and a new group other than water on the metal", "molecules": "Ta₂H₉PO₁₂", "free_energy_at_25_C_kJ_per_mol": {"ωB97M-V": -97.3, "PBE0-D3(BJ)": -83.1, "r²SCAN-D4": -95.6, "LC-ωPBE-D3(BJ)": -101.3, "ωB97M-V in C-PCM": -125.7}, "energy_without_thermal_terms_by_ωB97M-V_kJ_per_mol": -166.7, "centre": "Ta6", "centre's_charge": 2.0, "centre's_neighbours": [{"atoms": "Ta6–O5", "group": "O(Ta), which leaves", "length_ang": 2.042, "bond_order": 0.59, "charge": -0.79, "hydrogen_bonds_accepted": 0}, {"atoms": "Ta6–O7", "group": "OH", "length_ang": 1.927, "bond_order": 0.94, "charge": -0.78, "hydrogen_bonds_accepted": 0, "angle_from_the_leaving_atom": 87}, {"atoms": "Ta6–O8", "group": "OH", "length_ang": 1.907, "bond_order": 0.99, "charge": -0.76, "hydrogen_bonds_accepted": 0, "angle_from_the_leaving_atom": 94}, {"atoms": "Ta6–O9", "group": "OH", "length_ang": 1.937, "bond_order": 0.91, "charge": -0.8, "hydrogen_bonds_accepted": 0, "angle_from_the_leaving_atom": 172}, {"atoms": "Ta6–O10", "group": "O(P)", "length_ang": 2.087, "bond_order": 0.56, "charge": -0.97, "hydrogen_bonds_accepted": 0, "angle_from_the_leaving_atom": 86}, {"atoms": "Ta6–O14", "group": "O(P)", "length_ang": 2.221, "bond_order": 0.38, "charge": -0.99, "hydrogen_bonds_accepted": 1, "angle_from_the_leaving_atom": 85}]}, {"point": "saddle 3", "what": "Between the two ends of its descents, Ta6–O5 breaks.", "unstable_mode_per_cm": "77i", "that_mode_mostly_changes": ["O5–Ta6"], "free_energy_at_25_C_kJ_per_mol": {"ωB97M-V": -32.9, "PBE0-D3(BJ)": -25.8, "r²SCAN-D4": -35.7, "LC-ωPBE-D3(BJ)": -35.9, "ωB97M-V in C-PCM": -48.1}, "energy_without_thermal_terms_by_ωB97M-V_kJ_per_mol": -102.1, "centre": "Ta6", "centre's_charge": 2.04, "centre's_neighbours": [{"atoms": "Ta6–O5", "group": "O(Ta), which leaves", "length_ang": 3.177, "bond_order": 0.05, "charge": -0.79, "hydrogen_bonds_accepted": 1}, {"atoms": "Ta6–O7", "group": "OH", "length_ang": 1.883, "bond_order": 1.05, "charge": -0.73, "hydrogen_bonds_accepted": 0, "angle_from_the_leaving_atom": 174}, {"atoms": "Ta6–O8", "group": "OH", "length_ang": 1.862, "bond_order": 1.13, "charge": -0.73, "hydrogen_bonds_accepted": 0, "angle_from_the_leaving_atom": 79}, {"atoms": "Ta6–O9", "group": "OH", "length_ang": 1.906, "bond_order": 0.97, "charge": -0.77, "hydrogen_bonds_accepted": 0, "angle_from_the_leaving_atom": 79}, {"atoms": "Ta6–O10", "group": "O(P)", "length_ang": 2.079, "bond_order": 0.57, "charge": -0.94, "hydrogen_bonds_accepted": 1, "angle_from_the_leaving_atom": 69}, {"atoms": "Ta6–O14", "group": "O(P)", "length_ang": 2.085, "bond_order": 0.57, "charge": -0.97, "hydrogen_bonds_accepted": 0, "angle_from_the_leaving_atom": 72}]}, {"point": "the products' complex", "molecules": "TaH₆PO₈ + TaH₃O₄", "free_energy_at_25_C_kJ_per_mol": {"ωB97M-V": -45.4, "PBE0-D3(BJ)": -39.6, "r²SCAN-D4": -48.2, "LC-ωPBE-D3(BJ)": -49.1, "ωB97M-V in C-PCM": -46.4}, "energy_without_thermal_terms_by_ωB97M-V_kJ_per_mol": -113.4, "centre": "Ta6", "centre's_charge": 2.0, "centre's_neighbours": [{"atoms": "Ta6–O5", "group": "O(Ta), which leaves", "length_ang": 4.127, "bond_order": 0, "charge": -0.8, "hydrogen_bonds_accepted": 2}, {"atoms": "Ta6–O7", "group": "OH", "length_ang": 1.894, "bond_order": 1.02, "charge": -0.74, "hydrogen_bonds_accepted": 0}, {"atoms": "Ta6–O8", "group": "OH", "length_ang": 1.899, "bond_order": 1.01, "charge": -0.76, "hydrogen_bonds_accepted": 0}, {"atoms": "Ta6–O9", "group": "OH", "length_ang": 1.91, "bond_order": 0.98, "charge": -0.76, "hydrogen_bonds_accepted": 0}, {"atoms": "Ta6–O10", "group": "O(P)", "length_ang": 2.095, "bond_order": 0.55, "charge": -0.97, "hydrogen_bonds_accepted": 0}, {"atoms": "Ta6–O14", "group": "O(P)", "length_ang": 2.106, "bond_order": 0.52, "charge": -0.95, "hydrogen_bonds_accepted": 1}, {"atoms": "Ta6–O15", "group": "OH₂", "length_ang": 2.27, "bond_order": 0.3, "charge": -0.71, "hydrogen_bonds_accepted": 0}], "imaginary_modes_counted_as_real_per_cm": ["10i"]}], "barrier": {"at_25_C_kJ_per_mol": {"ωB97M-V": 64.4, "PBE0-D3(BJ)": 57.3, "r²SCAN-D4": 59.9, "LC-ωPBE-D3(BJ)": 65.4, "ωB97M-V in C-PCM": 79.4}, "range_over_the_methods_kJ_per_mol": 22.1, "that_range_as_percent_of_ωB97M-V's_barrier": 34, "by_ωB97M-V_it_runs": "from intermediate 2 to saddle 3", "its_parts_by_ωB97M-V_kJ_per_mol": {"energy_in_a_vacuum": 98.7, "the_continuum": -34.1, "zero_point_energy": -1.3, "thermal_enthalpy": -2.3, "minus_T_times_entropy": 3.4}, "the_same_rise_by_the_structures'_B3LYP-D4_kJ_per_mol": 56.7}, "rates": [{"celsius": 25, "barrier_by_ωB97M-V_kJ_per_mol": 64.4, "log10_of_the_rate_per_second_with_1_mol_per_L_of_etchant": {"ωB97M-V": 1.5, "PBE0-D3(BJ)": 2.8, "r²SCAN-D4": 2.3, "LC-ωPBE-D3(BJ)": 1.3, "ωB97M-V in C-PCM": -1.1}}, {"celsius": 80, "barrier_by_ωB97M-V_kJ_per_mol": 65.0, "log10_of_the_rate_per_second_with_1_mol_per_L_of_etchant": {"ωB97M-V": 3.2, "PBE0-D3(BJ)": 4.3, "r²SCAN-D4": 3.9, "LC-ωPBE-D3(BJ)": 3.1, "ωB97M-V in C-PCM": 1.1}}, {"celsius": 160, "barrier_by_ωB97M-V_kJ_per_mol": 66.2, "log10_of_the_rate_per_second_with_1_mol_per_L_of_etchant": {"ωB97M-V": 5.0, "PBE0-D3(BJ)": 5.8, "r²SCAN-D4": 5.5, "LC-ωPBE-D3(BJ)": 4.9, "ωB97M-V in C-PCM": 3.4}}], "another_path": {"mechanism": "binding first: the metal takes a new group, beside its waters or in place of one, and the bond breaks afterwards", "points": ["the reactants' complex", "saddle 1", "intermediate 1", {"point": "saddle 4", "what": "Between the two ends of its descents, H23 moves from O10 to O5.", "unstable_mode_per_cm": "473i", "that_mode_mostly_changes": ["O10–H23", "O5–H23"], "free_energy_at_25_C_kJ_per_mol": {"ωB97M-V": -35.7, "PBE0-D3(BJ)": -28.6, "r²SCAN-D4": -41.4, "LC-ωPBE-D3(BJ)": -42.3, "ωB97M-V in C-PCM": -51.5}, "energy_without_thermal_terms_by_ωB97M-V_kJ_per_mol": -95.6, "centre": "Ta6", "centre's_charge": 2.06, "centre's_neighbours": [{"atoms": "Ta6–O5", "group": "OH(Ta), which leaves", "length_ang": 2.071, "bond_order": 0.54, "charge": -0.82, "hydrogen_bonds_accepted": 0}, {"atoms": "Ta6–O7", "group": "OH", "length_ang": 1.88, "bond_order": 1.08, "charge": -0.72, "hydrogen_bonds_accepted": 0, "angle_from_the_leaving_atom": 174}, {"atoms": "Ta6–O8", "group": "OH", "length_ang": 1.902, "bond_order": 0.99, "charge": -0.79, "hydrogen_bonds_accepted": 0, "angle_from_the_leaving_atom": 88}, {"atoms": "Ta6–O9", "group": "OH", "length_ang": 1.903, "bond_order": 0.99, "charge": -0.79, "hydrogen_bonds_accepted": 0, "angle_from_the_leaving_atom": 87}, {"atoms": "Ta6–O14", "group": "O(P)", "length_ang": 1.978, "bond_order": 0.72, "charge": -0.92, "hydrogen_bonds_accepted": 0, "angle_from_the_leaving_atom": 82}], "other_changing_bonds": [{"atoms": "O5–H23", "length_ang": 1.145, "bond_order": 0.47}, {"atoms": "O10–H23", "length_ang": 1.274, "bond_order": 0.35}]}, {"point": "intermediate 3", "what": "an intermediate with the bond whole, and a new group other than water on the metal", "molecules": "Ta₂H₉PO₁₂", "free_energy_at_25_C_kJ_per_mol": {"ωB97M-V": -48.0, "PBE0-D3(BJ)": -43.1, "r²SCAN-D4": -48.6, "LC-ωPBE-D3(BJ)": -53.2, "ωB97M-V in C-PCM": -35.6}, "energy_without_thermal_terms_by_ωB97M-V_kJ_per_mol": -124.3, "centre": "Ta6", "centre's_charge": 1.98, "centre's_neighbours": [{"atoms": "Ta6–O5", "group": "OH(Ta), which leaves", "length_ang": 2.143, "bond_order": 0.43, "charge": -0.8, "hydrogen_bonds_accepted": 0}, {"atoms": "Ta6–O7", "group": "O", "length_ang": 1.754, "bond_order": 1.76, "charge": -0.77, "hydrogen_bonds_accepted": 0, "angle_from_the_leaving_atom": 103}, {"atoms": "Ta6–O8", "group": "OH", "length_ang": 1.935, "bond_order": 0.92, "charge": -0.8, "hydrogen_bonds_accepted": 0, "angle_from_the_leaving_atom": 155}, {"atoms": "Ta6–O9", "group": "OH", "length_ang": 2.013, "bond_order": 0.66, "charge": -0.83, "hydrogen_bonds_accepted": 1, "angle_from_the_leaving_atom": 78}, {"atoms": "Ta6–O14", "group": "O(P)", "length_ang": 2.011, "bond_order": 0.63, "charge": -0.94, "hydrogen_bonds_accepted": 0, "angle_from_the_leaving_atom": 83}]}, {"point": "saddle 5", "what": "Between the two ends of its descents, Ta6–O10 forms.", "unstable_mode_per_cm": "86i", "that_mode_mostly_changes": ["Ta6–O10"], "free_energy_at_25_C_kJ_per_mol": {"ωB97M-V": -32.6, "PBE0-D3(BJ)": -22.6, "r²SCAN-D4": -30.6, "LC-ωPBE-D3(BJ)": -34.9, "ωB97M-V in C-PCM": -37.1}, "energy_without_thermal_terms_by_ωB97M-V_kJ_per_mol": -105.4, "centre": "Ta6", "centre's_charge": 1.96, "centre's_neighbours": [{"atoms": "Ta6–O5", "group": "OH(Ta), which leaves", "length_ang": 2.166, "bond_order": 0.41, "charge": -0.8, "hydrogen_bonds_accepted": 0}, {"atoms": "Ta6–O7", "group": "O", "length_ang": 1.769, "bond_order": 1.65, "charge": -0.76, "hydrogen_bonds_accepted": 1, "angle_from_the_leaving_atom": 93}, {"atoms": "Ta6–O8", "group": "OH", "length_ang": 1.933, "bond_order": 0.92, "charge": -0.8, "hydrogen_bonds_accepted": 0, "angle_from_the_leaving_atom": 164}, {"atoms": "Ta6–O9", "group": "OH", "length_ang": 1.949, "bond_order": 0.84, "charge": -0.84, "hydrogen_bonds_accepted": 0, "angle_from_the_leaving_atom": 83}, {"atoms": "Ta6–O10", "group": "O(P)", "length_ang": 3.055, "bond_order": 0.06, "charge": -1.09, "hydrogen_bonds_accepted": 0, "angle_from_the_leaving_atom": 77}, {"atoms": "Ta6–O14", "group": "O(P)", "length_ang": 2.06, "bond_order": 0.56, "charge": -0.95, "hydrogen_bonds_accepted": 0, "angle_from_the_leaving_atom": 81}]}, {"point": "intermediate 4", "what": "an intermediate with the bond whole, and a new group other than water on the metal", "molecules": "Ta₂H₉PO₁₂", "free_energy_at_25_C_kJ_per_mol": {"ωB97M-V": -77.8, "PBE0-D3(BJ)": -62.6, "r²SCAN-D4": -74.0, "LC-ωPBE-D3(BJ)": -81.4, "ωB97M-V in C-PCM": -96.8}, "energy_without_thermal_terms_by_ωB97M-V_kJ_per_mol": -149.9, "centre": "Ta6", "centre's_charge": 2.0, "centre's_neighbours": [{"atoms": "Ta6–O5", "group": "OH(Ta), which leaves", "length_ang": 2.205, "bond_order": 0.37, "charge": -0.8, "hydrogen_bonds_accepted": 0}, {"atoms": "Ta6–O7", "group": "OH", "length_ang": 1.899, "bond_order": 1.01, "charge": -0.75, "hydrogen_bonds_accepted": 0, "angle_from_the_leaving_atom": 178}, {"atoms": "Ta6–O8", "group": "OH", "length_ang": 1.918, "bond_order": 0.94, "charge": -0.78, "hydrogen_bonds_accepted": 0, "angle_from_the_leaving_atom": 84}, {"atoms": "Ta6–O9", "group": "OH", "length_ang": 1.894, "bond_order": 1.03, "charge": -0.77, "hydrogen_bonds_accepted": 0, "angle_from_the_leaving_atom": 85}, {"atoms": "Ta6–O10", "group": "O(P)", "length_ang": 2.119, "bond_order": 0.51, "charge": -0.98, "hydrogen_bonds_accepted": 0, "angle_from_the_leaving_atom": 83}, {"atoms": "Ta6–O14", "group": "O(P)", "length_ang": 2.123, "bond_order": 0.5, "charge": -0.97, "hydrogen_bonds_accepted": 0, "angle_from_the_leaving_atom": 82}]}, {"point": "saddle 6", "what": "Between the two ends of its descents, Ta6–O5 breaks.", "unstable_mode_per_cm": "54i", "that_mode_mostly_changes": ["O5–Ta6"], "free_energy_at_25_C_kJ_per_mol": {"ωB97M-V": -29.0, "PBE0-D3(BJ)": -22.3, "r²SCAN-D4": -32.4, "LC-ωPBE-D3(BJ)": -31.9, "ωB97M-V in C-PCM": -36.7}, "energy_without_thermal_terms_by_ωB97M-V_kJ_per_mol": -101.8, "centre": "Ta6", "centre's_charge": 2.06, "centre's_neighbours": [{"atoms": "Ta6–O5", "group": "OH(Ta), which leaves", "length_ang": 3.109, "bond_order": 0.06, "charge": -0.81, "hydrogen_bonds_accepted": 1}, {"atoms": "Ta6–O7", "group": "OH", "length_ang": 1.863, "bond_order": 1.15, "charge": -0.72, "hydrogen_bonds_accepted": 0, "angle_from_the_leaving_atom": 81}, {"atoms": "Ta6–O8", "group": "OH", "length_ang": 1.881, "bond_order": 1.06, "charge": -0.73, "hydrogen_bonds_accepted": 0, "angle_from_the_leaving_atom": 176}, {"atoms": "Ta6–O9", "group": "OH", "length_ang": 1.938, "bond_order": 0.86, "charge": -0.78, "hydrogen_bonds_accepted": 1, "angle_from_the_leaving_atom": 72}, {"atoms": "Ta6–O10", "group": "O(P)", "length_ang": 2.058, "bond_order": 0.61, "charge": -0.96, "hydrogen_bonds_accepted": 0, "angle_from_the_leaving_atom": 76}, {"atoms": "Ta6–O14", "group": "O(P)", "length_ang": 2.076, "bond_order": 0.58, "charge": -0.97, "hydrogen_bonds_accepted": 0, "angle_from_the_leaving_atom": 68}]}, "the products' complex"], "barrier_at_25_C_kJ_per_mol": {"ωB97M-V": 68.3, "PBE0-D3(BJ)": 60.8, "r²SCAN-D4": 65.0, "LC-ωPBE-D3(BJ)": 69.3, "ωB97M-V in C-PCM": 90.2}}, "net_reaction": {"about": "That bond's reaction with the neutral reagent, between separate molecules in the continuum with no explicit water, each at 1 mol/L but for water, which is pure. Against eight measured equilibria, ωB97M-V's net reactions are 28 kJ/mol (109%) too favourable for the four in which HF replaces a borate's OH, and 6 (47%) off on average for the rest.", "smiles": "O=P(O)(O)O + [O]=[Ta]([OH])([OH])[O][Ta](=[O])([OH])[OH] >> O=P(O)(O)[O][Ta](=[O])([OH])[OH] + [O]=[Ta]([OH])([OH])[OH]", "free_energy_at_25_C_kJ_per_mol": {"ωB97M-V": 1.4, "PBE0-D3(BJ)": 2.4, "r²SCAN-D4": 3.5, "LC-ωPBE-D3(BJ)": 0.1, "CCSD(T)": 5.4, "ωB97M-V in C-PCM": 9.5}, "energy_without_thermal_terms_by_ωB97M-V_kJ_per_mol": 3.3}, "other_saddles_or_held_points": {"about": "These are the structures' own B3LYP-D4 energies, with no thermal terms, above the reactants' complex. None is on the paths above.", "list": [{"between": ["the products' complex", "intermediate 3"], "is_a_saddle": true, "energy_kJ_per_mol": 14.2, "changing_bonds_ang": ["O–Ta 3.01"]}, {"between": ["intermediate 4", "intermediate 2"], "is_a_saddle": true, "energy_kJ_per_mol": 22.4, "changing_bonds_ang": ["O–H 1.25", "O–H 1.74", "O–H 1.17"]}]}, "starts_in_the_search": 9947, "series": ["MO(OH)₂–OMO(OH)₂, in which what changes is the element M", "TaO(OH)₂–OTaO(OH)₂ with each etchant"], "structures_ang": {"the separate cluster": ["O -0.142 1.440 -2.378", "Ta -0.532 1.682 -0.681", "O -2.404 2.093 -0.513", "O 0.510 3.146 0.005", "O -0.118 0.062 0.274", "Ta 0.558 -1.716 0.570", "O 1.246 -2.305 -0.937", "O -0.866 -2.887 1.118", "O 1.922 -1.690 1.924", "H -3.028 2.115 -1.255", "H 1.171 3.635 -0.509", "H -1.169 -3.655 0.610", "H 2.852 -1.922 1.772"], "the reactants' complex": ["O 0.475 1.724 -1.416", "Ta 1.361 1.867 0.125", "O 3.284 2.121 0.019", "O 0.971 3.678 0.664", "O 0.449 1.006 1.631", "Ta -0.787 -0.311 2.248", "O -2.296 -0.067 1.327", "O -1.070 -0.224 4.144", "O -0.119 -2.030 1.747", "O -1.712 -2.391 -2.883", "P -1.205 -1.369 -1.789", "O -0.876 -0.066 -2.583", "O -2.522 -1.185 -0.974", "O -0.046 -1.860 -0.979", "O 1.997 -0.269 -0.324", "H 3.843 1.670 -0.632", "H 0.325 4.263 0.240", "H -1.909 -0.038 4.596", "H -0.109 -2.224 0.775", "H -1.057 -2.626 -3.564", "H -0.319 0.659 -2.098", "H -2.438 -0.723 -0.062", "H 2.512 -0.719 0.364", "H 1.251 -0.885 -0.573"], "saddle 1": ["O 0.503 1.926 -1.547", "Ta 1.319 1.926 0.040", "O 3.229 2.288 -0.094", "O 0.884 3.651 0.783", "O 0.308 0.851 1.311", "Ta -0.774 -0.572 2.001", "O -2.414 -0.564 1.288", "O -1.011 -0.060 3.828", "O 0.024 -2.317 2.213", "O -1.201 -2.380 -2.699", "P -1.141 -1.176 -1.679", "O -0.664 -0.042 -2.624", "O -2.611 -0.913 -1.214", "O -0.250 -1.415 -0.494", "O 2.085 -0.178 -0.376", "H 3.868 1.738 -0.570", "H 0.312 4.322 0.381", "H -1.850 0.219 4.228", "H -0.106 -3.057 1.601", "H -1.590 -3.201 -2.347", "H -0.203 0.776 -2.181", "H -2.658 -0.754 -0.196", "H 1.299 -0.782 -0.487", "H 2.639 -0.286 -1.166"], "intermediate 1": ["O 1.703 1.404 -1.812", "Ta 1.114 2.163 -0.312", "O 2.358 3.481 0.331", "O -0.632 2.928 -0.602", "O 0.868 0.803 0.973", "Ta -0.264 -0.713 1.612", "O -1.083 0.291 3.026", "O -1.873 0.282 0.371", "O -1.491 -2.210 1.793", "O 1.053 -0.999 -2.521", "P -0.176 -1.548 -1.710", "O -1.465 -0.843 -1.981", "O -0.308 -3.046 -2.213", "O 0.192 -1.556 -0.216", "O 1.166 -1.488 2.623", "H 3.194 3.718 -0.102", "H -1.084 2.965 -1.460", "H -1.881 0.840 3.009", "H 1.338 -0.054 -2.266", "H -1.622 -2.908 1.135", "H -1.880 -0.086 -0.562", "H 0.493 -3.593 -2.129", "H 2.033 -1.073 2.752", "H -1.752 1.245 0.261"], "saddle 2": ["O -3.587 0.493 1.979", "Ta -2.206 0.898 0.687", "O -1.073 2.178 1.307", "O -3.398 1.910 -0.455", "O -1.322 -0.083 -0.693", "Ta 0.273 -0.847 -1.499", "O -0.117 -0.732 -3.207", "O -0.005 -2.698 -0.987", "O 2.368 -1.601 -1.867", "O 1.444 0.833 -1.104", "P 1.840 0.737 0.404", "O 1.333 1.951 1.187", "O 3.416 0.707 0.548", "O 1.300 -0.618 0.824", "O -1.129 -0.669 1.897", "H 0.169 2.090 1.245", "H -3.094 2.444 -1.205", "H -0.288 -3.355 -1.642", "H 2.974 -1.021 -2.358", "H 2.447 -2.488 -2.258", "H -3.879 -0.395 2.237", "H 3.866 1.566 0.460", "H -1.166 -0.574 2.862", "H -0.167 -0.725 1.635"], "intermediate 2": ["O -3.559 -0.185 1.581", "Ta -2.121 0.653 0.619", "O -1.255 2.062 1.537", "O -3.283 1.688 -0.510", "O -1.030 -0.111 -0.663", "Ta 0.728 -0.872 -1.370", "O -0.073 -0.795 -3.121", "O 0.347 -2.637 -0.758", "O 2.459 -1.351 -2.095", "O 1.512 1.036 -1.053", "P 1.939 0.927 0.452", "O 1.402 1.971 1.365", "O 3.526 1.005 0.545", "O 1.473 -0.542 0.696", "O -0.896 -0.733 1.926", "H -0.251 2.093 1.515", "H -3.003 2.187 -1.293", "H 0.512 -3.016 0.118", "H 3.101 -0.741 -2.489", "H -0.994 -0.530 -3.269", "H -3.661 -1.137 1.735", "H 4.000 0.361 -0.011", "H 0.061 -0.738 1.658", "H -0.934 -0.596 2.886"], "saddle 3": ["O 2.083 3.090 0.210", "Ta 0.529 2.038 0.681", "O 0.237 1.096 2.415", "O -0.626 3.516 1.096", "O -0.302 1.213 -0.663", "Ta -1.263 -1.756 -0.063", "O -1.737 -3.567 0.141", "O -0.771 -1.188 1.641", "O -2.934 -0.860 -0.256", "O 0.729 -1.727 -0.657", "P 0.505 -1.525 -2.223", "O 1.162 -2.496 -3.118", "O 0.945 -0.053 -2.574", "O -1.065 -1.560 -2.128", "O 2.006 0.332 0.538", "H -0.307 1.554 3.075", "H -1.559 3.606 0.851", "H -0.372 -0.357 2.045", "H -3.189 -0.252 -0.968", "H -1.440 -4.136 0.872", "H 2.705 2.843 -0.492", "H 0.515 0.593 -1.928", "H 1.621 -0.509 0.180", "H 2.528 0.104 1.323"], "the products' complex": ["O 2.368 3.727 1.000", "Ta 1.204 2.225 0.788", "O 0.445 1.572 2.444", "O -0.275 2.663 -0.319", "O 2.049 0.845 0.034", "Ta -1.389 -1.437 0.095", "O -1.306 -3.217 0.738", "O -1.534 -0.290 1.602", "O -3.232 -1.524 -0.399", "O -0.475 -1.981 -1.710", "P -0.317 -0.549 -2.344", "O -0.888 -0.379 -3.697", "O 1.207 -0.121 -2.356", "O -1.003 0.219 -1.147", "O 0.791 -1.424 0.726", "H 0.969 1.087 3.103", "H -0.679 1.866 -0.757", "H -0.886 0.354 1.967", "H -3.773 -0.760 -0.655", "H -0.804 -4.034 0.613", "H 3.326 3.734 0.848", "H 1.569 0.203 -1.483", "H 1.302 -2.170 0.372", "H 1.329 -0.609 0.536"], "saddle 4": ["O 2.855 -1.097 2.667", "Ta 1.636 -0.687 1.300", "O 2.420 -1.883 0.028", "O 0.089 -1.293 2.323", "O 0.246 -0.125 -0.070", "Ta -1.345 1.201 -0.017", "O -2.834 2.341 -0.148", "O -0.100 2.548 0.486", "O -2.003 0.199 1.461", "O 0.290 -1.001 -2.318", "P -0.929 -0.354 -2.980", "O -0.733 0.326 -4.286", "O -1.995 -1.550 -3.098", "O -1.541 0.628 -1.900", "O 2.121 1.205 1.270", "H 2.110 -1.988 -0.887", "H 0.201 -1.569 3.247", "H 0.797 2.240 0.781", "H -1.371 -0.433 1.893", "H -3.616 2.854 -0.381", "H 3.385 -1.184 3.467", "H -2.766 -1.337 -3.651", "H 0.335 -0.589 -1.113", "H 2.750 1.548 1.924"], "intermediate 3": ["O 3.735 -0.109 0.322", "Ta 1.814 -0.045 0.321", "O 1.448 -0.775 2.100", "O 1.304 -1.391 -0.691", "O 0.106 1.137 0.595", "Ta -1.692 1.145 -0.570", "O -2.619 2.445 0.154", "O -2.830 0.592 -2.034", "O -0.381 1.998 -1.836", "O -3.097 -2.739 1.175", "P -1.870 -1.951 0.931", "O -1.017 -2.605 -0.231", "O -0.971 -1.933 2.232", "O -2.132 -0.473 0.539", "O 2.000 1.544 -1.121", "H 1.650 -0.277 2.908", "H -0.147 -2.153 -0.438", "H -2.571 -0.124 -2.636", "H -0.618 2.068 -2.773", "H -0.083 1.302 1.535", "H 4.304 0.578 0.704", "H -0.081 -1.480 2.177", "H 2.656 1.440 -1.830", "H 1.093 1.809 -1.533"], "saddle 5": ["O -1.592 2.052 0.474", "Ta 0.282 2.186 -0.104", "O -0.071 2.441 -1.975", "O 0.789 3.655 0.691", "O 0.672 0.427 0.942", "Ta 1.107 -1.528 0.119", "O 2.364 -0.908 -0.962", "O 1.055 -3.407 -0.332", "O 1.860 -1.853 1.887", "O -1.669 -1.892 1.340", "P -1.995 -1.415 -0.030", "O -2.868 -2.507 -0.777", "O -2.871 -0.118 -0.126", "O -0.685 -1.177 -0.835", "O 2.369 1.747 -0.741", "H 0.172 3.240 -2.468", "H -3.160 -2.277 -1.676", "H 0.438 -4.038 0.072", "H 2.316 -1.151 2.375", "H 0.268 0.402 1.827", "H -1.958 2.580 1.200", "H -2.399 0.746 0.128", "H 2.525 0.774 -0.920", "H 3.052 2.022 -0.107"], "intermediate 4": ["O -2.324 1.877 1.160", "Ta -2.071 0.842 -0.450", "O -0.650 2.469 -0.961", "O -3.149 1.334 -1.734", "O -0.473 -0.295 -1.125", "Ta 0.853 -1.609 0.047", "O 2.044 -2.704 1.042", "O 1.237 -2.396 -1.659", "O -0.757 -2.378 0.682", "O 2.246 -0.043 -0.266", "P 1.807 0.873 0.922", "O 1.441 2.276 0.583", "O 2.978 0.952 1.994", "O 0.661 -0.041 1.466", "O -2.887 -0.806 0.232", "H 0.187 2.460 -0.392", "H -0.358 2.505 -1.887", "H 1.009 -2.085 -2.548", "H -1.646 -1.939 0.626", "H 2.995 -2.876 0.967", "H -2.781 2.731 1.189", "H 3.311 0.088 2.297", "H -3.612 -1.248 -0.235", "H -0.061 0.012 -1.949"], "saddle 6": ["O -3.804 -1.270 0.732", "Ta -2.028 -1.158 -0.046", "O -2.007 0.706 1.225", "O -2.082 -0.269 -1.580", "O -0.148 -1.052 0.601", "Ta 1.326 1.462 -0.482", "O -0.178 1.518 -1.580", "O 2.312 2.969 -1.026", "O 0.444 1.951 1.174", "O 2.141 -0.090 -1.560", "P 2.928 -0.807 -0.389", "O 4.360 -1.087 -0.613", "O 2.153 -2.138 -0.036", "O 2.554 0.276 0.699", "O -1.934 -3.008 -0.573", "H -2.775 1.299 1.224", "H -1.187 1.262 1.214", "H 3.018 3.388 -0.503", "H 0.823 1.754 2.046", "H -0.928 0.854 -1.687", "H -4.377 -0.516 0.936", "H 1.197 -1.923 0.190", "H -1.854 -3.337 -1.481", "H 0.044 -0.783 1.513"]}, "run_times": ["search by a learned potential (OrbMol-v2) plus a model of solvation (24 atoms): 656 s on 32 vCPUs (Intel Xeon).", "convergence of saddles, with the descents to their ends, by B3LYP-D4 in C-PCM water, in PySCF, 11 runs (24 atoms): 545 to 2,316 s each on 16 vCPUs (AMD EPYC, Intel Xeon).", "relaxation of the lowest candidates by B3LYP-D4 in C-PCM water, in PySCF, 10 runs (24 atoms): 434 to 1,279 s each on 16 vCPUs (AMD EPYC, Intel Xeon).", "search by a learned potential (OrbMol-v2) plus a model of solvation, 6 runs (11 to 24 atoms): 87 to 1,470 s each on 16 vCPUs (AMD EPYC).", "vibrations by B3LYP-D4 in C-PCM water, in PySCF, 14 runs (24 atoms): 636 to 1,003 s each on 32 vCPUs (AMD EPYC, Intel Xeon).", "def2-TZVPD single points in PySCF, in four functionals in SMD water, and in ωB97M-V also in C-PCM and a vacuum, 20 runs (24 atoms): 905 to 1,399 s each on 8 vCPUs (AMD EPYC, Intel Xeon).", "relaxation of the lowest candidates by B3LYP-D4 in C-PCM water, in PySCF, 2 runs (13 atoms): 430 to 449 s each on 8 vCPUs (AMD EPYC).", "vibrations by B3LYP-D4 in C-PCM water, in PySCF, 2 runs (13 atoms): 232 to 233 s each on 16 vCPUs (AMD EPYC, Intel Xeon).", "relaxation of the lowest candidates by B3LYP-D4 in C-PCM water, in PySCF, 3 runs (8 to 11 atoms): 63 to 184 s each on 4 vCPUs (AMD EPYC).", "vibrations by B3LYP-D4 in C-PCM water, in PySCF, 3 runs (8 to 11 atoms): 79 to 162 s each on 4 vCPUs (AMD EPYC).", "search by a learned potential (OrbMol-v2) plus a model of solvation, 2 runs (8 atoms): 161 to 170 s each on 4 vCPUs (AMD EPYC).", "def2-TZVPD single points in PySCF, in four functionals in SMD water, and in ωB97M-V also in C-PCM and a vacuum, 5 runs (8 to 13 atoms): 99 to 359 s each on 4 vCPUs (AMD EPYC)."]}